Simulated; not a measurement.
{"formula": "Rb3UF7", "space_group": "Cm", "property": "Bader charges", "method": {"name": "r²SCAN+U (U = 1 eV on uranium), with Bader's analysis of the density", "program": "our DFT code", "known_error": "In our tests on over 100 crystals, our DFT code's and VASP's mean charges of an element differed by 0.01 e in the median, and by about 0.3 e at most, in perchlorates, where our DFT code's match a calculation with all the electrons."}, "notes": ["A Bader charge is not an oxidation state: in a salt it's usually smaller, and in an alloy it also counts how the atoms share the space.", "Our own script averages the atoms' charges, and gives any maximum of the density on a bond between two like atoms of a non-metal or metalloid to those atoms.", "The values leave out spin–orbit coupling.", "The remaining notes are on the crystal's structure and ground state.", "The ground state's moments on uranium are the spins alone, without the orbital moments that spin–orbit coupling brings. The real moments on uranium, and their order, may be quite different, or they may vanish.", "An order of f orbitals can distort a crystal far more here than it really does.", "In our tests on UO₂, CeO₂ and CeF₃, the gap in r²SCAN+U was about 1 to 3 eV too narrow (against the measured gaps in Chen and Kaltsoyannis, J. Phys. Chem. C 126, 11426, 2022; Lukens et al., Chemical Science, 2023; and Itoh et al., Journal of Luminescence, 2009).", "With spin–orbit coupling a gap in r²SCAN+U is usually too narrow, so it needn't be nearer the real one than the gap without.", "r²SCAN+U can choose the wrong magnetic order, or give one to a crystal that really has none."], "caution": "The crystal's structure or ground state is in some doubt; see the notes after the results.", "structure": {"cell": {"a": 9.023, "b": 8.674, "c": 7.35, "beta": 124.29}, "sites": [["Rb", "2a", 0, 0, 0], ["Rb", "4b", 0.0048, 0.2638, 0.5189], ["U", "2a", 0.4602, 0, -0.0141], ["F", "2a", 0.1499, 0, 0.7599], ["F", "2a", 0.3653, 0, 0.2087], ["F", "2a", 0.6322, 0, 0.8559], ["F", "4b", 0.1349, 0.3193, 0.2315], ["F", "4b", 0.3736, 0.2174, 0.7832]], "relaxed_in": "r²SCAN+U (U = 1 eV on uranium)", "starting_structure": "a calculated one from the Alexandria database"}, "values": {"mean_charges_e": {"Rb": 0.91, "U": 2.86, "F": -0.8}, "mean_basin_volumes_Å3": {"Rb": 26.2, "U": 17.0, "F": 17.3}}, "ground_state": {"method": "r²SCAN+U", "program": "our DFT code", "energy_above_hull_meV_per_atom": 16, "magnetic_order": "ferromagnetic", "kind_of_order_is_decided_in_this_method": false}, "notes_on_the_results": {"notes": ["The basins leave out 9% of the cell, where the density is under 0.001 electrons per bohr³.", "The remaining notes are on the crystal's structure and ground state.", "The magnetic order is undecided, since the lowest states are too close to rank with confidence.", "An order of the f orbitals strains the crystal by up to 1.2% and shifts atoms by up to 0.09 Å, which is averaged out in the structure that is given."]}, "run_times": {"this_property": ["Our DFT code, r²SCAN+U single point with Bader charges (11 atoms, 180 k-points, spin-polarised): 68 s on 16 vCPUs (Intel Xeon)."]}}